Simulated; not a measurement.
{"defect": "interstitial O", "place": "9.7 Å from the electrode's outer plane at interface 1, in the amorphous HfO₂", "stack": "amorphous HfO₂ between TaN(001) electrodes with 4.8 more O per nm²", "series": ["Interstitial O, in a stack of amorphous HfO₂ between TaN(001) electrodes with 4.8 more O per nm², by its depth", "Interstitials in the middle of the oxide, in a stack of amorphous HfO₂ between TaN(001) electrodes with 4.8 more O per nm², by the element", "Interstitial O in the middle of the oxide, for amorphous HfO₂ between electrodes, by the electrode"], "model": "The clean cell has 313 atoms and an area of 126 Å², with sides of 11.2 and 11.2 Å. It repeats the electrode and the oxide with no vacuum, so it's a shorted capacitor with two interfaces, whose outer planes of metal are 19.8 Å apart. The electrode is 5 atomic planes of stoichiometric rock-salt TaN(001). It has r²SCAN's lattice. The oxide has 6 O atoms beyond its formula for each interface. So thin a glass lies partly in layers along the electrodes. The learned potential PET-MAD melted the oxide and cooled it over 19 ps to its bulk's density, with springs that kept the electrode whole and the layers from mixing. r²SCAN took the lowest of 3 such stacks, tried 14 local disturbances on it (none of the last round lowered it by over 0.06 eV), and relaxed its atoms and period. It is one model, and a real interface has many structures. A barrier comes from a straight line through the oxide's inner potentials, extended towards the metal, though in a glass they can bend. ", "method": "Plane-wave PAW DFT, with waves that fade out about a cutoff of 510 eV and end at 561, a shifted 2×2×1 k-mesh and 0.2 eV of Gaussian smearing, extrapolated to none. The meta-GGA r²SCAN and the screened hybrid HSE06 each relaxed all the atoms, and the meta-GGA LAK is a single point on r²SCAN's structures. Each functional's last run had a search for lower electronic states, and a free spin unless a note says otherwise. A hybrid gives the oxide the widest gap of these, and is the least suited to the metal. The learned potential PET-MAD relaxed 29 starts at this site. r²SCAN relaxed 3 of the resulting forms, and then the lowest with its ions moved as for a higher and a lower charge. HSE06 began from r²SCAN's lowest, from any near rival of another charge, and with those moves if a level lay near the Fermi level. Before r²SCAN's lowest form was chosen, another learned potential relaxed 64 distortions of the best so far, which gave no new form to try. The lattice is the clean stack's. Every formation energy includes r²SCAN's step to a 4×4×1 mesh, which is −0.05 eV. The oxide's band edges are its bulk's in the same functional, lined up by the potential at its inner atoms. A glass's lie in the tails of its bands. The cell is neutral, so any charge on the defect comes from the electrodes, whose Fermi level sets it. Every value is for this cell's 8.0 × 10¹³ defects per cm², with no correction to a lone defect. Inside the oxide that density favours smaller charges, lowers a positive defect's levels and raises a negative one's. No value has vibrations or temperature.", "known_errors": "Against 10 measured barriers for electrons, in stacks with stoichiometric interfaces, HSE06 was 1.34 eV off on average (42% of their size), mostly too low. That failed our check, as it did no better between like cases than predicting no change. Against 8 measured barriers for electrons, in stacks with oxidised interfaces, HSE06 was 0.80 eV off on average (25% of their size), mostly too low. That failed our check, as it did no better between like cases than predicting no change. A defect's shift of the barrier had the measured sign in 9 of 9 cases in HSE06, as a median over sites, though 7 of those medians were under 0.1 eV. No formation energy or size of a shift was checked. Where this model's barriers differ from a real gate's, a defect inside the oxide can take another charge there, and its energy differs by about its charge times that. In r²SCAN, doubling the cell's area (at one k-point) lowered the formation energies of charged defects inside the oxide by 0.07 to 0.21 eV in HfO₂ (four cases, averaging 3.5% of their mean size) and by 0.4 to 0.5 eV in SiO₂ (three, 23%). It moved two in amorphous Al₂O₃ by −0.1 and +0.7 eV, the second of which had rebuilt the small cell's glass, and two at an interface by up to 0.06 eV. A harder search, from other random starts, agreed within 0.02 eV in 22 of 23 sampled cases, and lowered one O vacancy in a glass by 1.4 eV (23%). Both used only PET-MAD. Further starts from another learned potential lowered 5 of 50 cases by over 0.1 eV, by a median of 0.4 eV (19%) and up to 4.8, and the method says whether this case had those. No search annealed, so a lower form can still be missed, above all in a glass.", "notes": ["In HSE06 and r²SCAN the bonding also changed over 5 Å from the defect (5 bonds), which is particular to this model, and the bands' shifts include that dipole.", "By a continuum model that is good to about a factor of two, with a charge of −2 its periodic copies raise the formation energy by roughly 0.2 eV, against a lone defect's between the same electrodes.", "Only places within 3 to 4 Å of one void were tried, and in a glass a search from 1 Å away has ended half an eV apart."], "conventions": "A formation energy exchanges atoms with O₂ molecules. Edges and peaks count from the Fermi level, and the near atoms' places from the defect, with z rising through the oxide from interface 1 to 2. The barrier runs from the Fermi level to the oxide's conduction edge, and HSE06's is for its own relaxed stack. The bands' shift fades towards a far electrode because the two are shorted. A peak is one in the density of Kohn–Sham states on the oxide's atoms near the defect, between −5 and +2.8 eV, and isn't a charge transition level. An orbital of both spins that lay wholly on those atoms would count as two states. The defect's charge state counts from the clean site, and is inferred from the count of electrons, the spin and the electrode's gain of Bader electrons, where those agree. Other charge states are given if they were found within 0.7 eV in r²SCAN, or 0.35 in HSE06. The electrode's gain is a tenth to four fifths of the charge, since the oxide's polarisation offsets part of it, and its outer layer can take part.", "formation_energy_eV": {"HSE06": -3.41, "LAK": -3.91, "r²SCAN": -3.84}, "inferred_charge_state": {"HSE06": "−2", "LAK": "−2", "r²SCAN": "−2"}, "electron_barrier_of_the_clean_interface_eV": {"HSE06": 1.69, "LAK": 1.32, "r²SCAN": 1.32}, "agreement_of_the_functionals": {"formation_energy": "the same sign in all, with a spread of 0.50 eV, or 13% of its mean size"}, "relaxed_structure": {"HSE06": {"bonds_angstrom": {"O314": {"Hf268": 2.05, "Hf301": 2.06, "Hf246": 2.14}}, "new_bonds_between_host_atoms_angstrom": {"O155–Hf252": 2.42, "Hf163–O212": 2.33, "O224–Hf279": 2.39, "Hf283–O284": 2.52, "Hf299–O312": 2.55}, "broken_bonds_angstrom": {"O212–Hf229": 2.9, "O249–Hf301": 3.1, "Hf252–O261": 3.12, "O257–Hf301": 2.87}, "largest_move_of_a_host_atom_angstrom": {"within 5 Å": 0.86, "beyond": 0.4}, "near_atoms_angstrom": {"O314": [0.0, 0.0, 0.0], "Hf268": [-1.28, -0.05, 1.6], "Hf301": [0.93, -1.44, -1.14], "Hf246": [-0.96, 0.91, -1.68], "O253": [0.87, 0.21, -2.36], "O219": [-2.35, 0.92, 0.0], "O249": [-1.27, -1.98, 0.97], "O293": [-0.24, 2.49, -0.59], "O221": [-1.3, -1.27, -1.84], "O155": [0.68, -0.52, 2.46], "O224": [-0.81, 1.98, 1.92], "O267": [2.53, 1.22, 0.93], "O207": [2.86, -1.12, -0.44], "Hf279": [1.17, 2.85, 0.89], "O264": [1.22, -2.97, 0.42], "Hf282": [0.38, -2.61, 2.3], "Hf229": [-2.33, -2.77, -0.51]}}, "r²SCAN": {"bonds_angstrom": {"O314": {"Hf268": 2.09, "Hf246": 2.09, "Hf301": 2.1}}, "new_bonds_between_host_atoms_angstrom": {"Hf133–O293": 2.69, "Hf148–O182": 2.63, "O155–Hf252": 2.41, "Hf163–O265": 2.58, "Hf180–O306": 2.46, "Hf220–O233": 2.77, "O224–Hf279": 2.4, "Hf283–O284": 2.51, "Hf299–O312": 2.44}, "broken_bonds_angstrom": {"O153–Hf246": 2.97, "O155–Hf301": 3.58, "Hf235–O250": 3.05, "Hf252–O261": 3.09}, "largest_move_of_a_host_atom_angstrom": {"within 5 Å": 0.85, "beyond": 0.45}}}, "other_minima_without_the_electronic_search": {"r²SCAN": [{"eV_higher": 4.35, "bonded_to": "three Hf and one O"}]}, "electrons": {"HSE06": {"oxide_edges_nearest_the_defect_in_the_clean_stack_eV": {"valence": -3.94, "conduction": 1.61}, "those_edges_as_the_layer_of_defects_shifts_them_eV": {"valence": -3.53, "conduction": 2.03}, "peaks_that_it_adds_in_that_gap": "none found", "bader_electrons_gained_by_the_electrode": -0.89, "bader_charges": {"O314": -1.34, "Hf268": 2.77, "Hf301": 2.75, "Hf246": 2.73}, "their_changes_from_the_clean_stack": {"Hf268": 0.01, "Hf301": 0.03, "Hf246": 0.03}, "spin_on_the_near_atoms_muB": 0.0, "shift_of_the_oxide's_bands_eV_by_distance_from_that_interface": {"4 Å": 0.31, "7 Å": 0.45, "10 Å": 0.42, "13 Å": 0.29, "16 Å": 0.28}}, "LAK": {"oxide_edges_nearest_the_defect_in_the_clean_stack_eV": {"valence": -3.36, "conduction": 1.23}, "those_edges_as_the_layer_of_defects_shifts_them_eV": {"valence": -3.04, "conduction": 1.55}, "peaks_that_it_adds_in_that_gap": "none found", "bader_electrons_gained_by_the_electrode": -0.91, "bader_charges": {"O314": -1.35, "Hf268": 2.77, "Hf246": 2.73, "Hf301": 2.76}, "their_changes_from_the_clean_stack": {"Hf268": 0.01, "Hf246": 0.02, "Hf301": 0.04}, "spin_on_the_near_atoms_muB": 0.0, "shift_of_the_oxide's_bands_eV_by_distance_from_that_interface": {"4 Å": 0.2, "7 Å": 0.35, "10 Å": 0.32, "13 Å": 0.28, "16 Å": 0.27}}, "r²SCAN": {"oxide_edges_nearest_the_defect_in_the_clean_stack_eV": {"valence": -3.21, "conduction": 1.23}, "those_edges_as_the_layer_of_defects_shifts_them_eV": {"valence": -2.9, "conduction": 1.54}, "peaks_that_it_adds_in_that_gap": "none found", "bader_electrons_gained_by_the_electrode": -0.87, "bader_charges": {"O314": -1.32, "Hf268": 2.72, "Hf246": 2.68, "Hf301": 2.71}, "their_changes_from_the_clean_stack": {"Hf268": 0.01, "Hf246": 0.02, "Hf301": 0.04}, "spin_on_the_near_atoms_muB": 0.0, "shift_of_the_oxide's_bands_eV_by_distance_from_that_interface": {"4 Å": 0.19, "7 Å": 0.34, "10 Å": 0.31, "13 Å": 0.26, "16 Å": 0.26}}}, "run_times": ["search of the defect's forms with the learned potential PET-MAD (314 atoms): 510 s on 16 vCPUs (Intel Xeon).", "relaxation with r²SCAN, 4 runs (313 to 314 atoms): 172 to 4,028 s each on 32 vCPUs (AMD EPYC, Intel Xeon).", "single point with r²SCAN, 2 runs (313 atoms): 462 to 1,422 s each on 32 vCPUs (AMD EPYC).", "relaxation with r²SCAN, 3 runs (313 to 314 atoms): 49 to 62 s each on one H100.", "relaxations with a learned potential, and not DFT (314 atoms): 16 s on one shared H100.", "single point with r²SCAN, 2 runs (314 atoms): 26 to 79 s each on one H100.", "single point with HSE06 (313 atoms): 318 s on one H200.", "relaxation with HSE06 (313 atoms): 64 s on one H200.", "single point with HSE06, 2 runs (313 to 314 atoms): 336 to 458 s each on one H100.", "relaxation with HSE06, 2 runs (313 to 314 atoms): 128 to 147 s each on one H100.", "single point with LAK (313 atoms): 1,444 s on 32 vCPUs (AMD EPYC).", "single point with LAK (314 atoms): 107 s on one H100."]}